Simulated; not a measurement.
{"formula": "AlAs", "crystal": "AlAs", "space_group": "F-43m", "property": "how much a point defect lowers the lattice thermal conductivity", "of": {"defect": "Ni on Al's site", "site": "4a (0, 0, 0)", "charge": -1, "unpaired_electrons": 2, "masses_amu": {"Ni": 58.7, "Al": 27.0}, "1e20_per_cm3_as_percent_of_the_atoms": 0.23}, "method": {"programs": "VASP 6.6.1, with our own scripts for the relaxations and force constants", "steps": ["The defect's spin and starting structure were taken from a separate search of ours in VASP, among several structures. By that search's energies in r²SCAN, set against HSE06's band edges, this is its stable charge for Fermi levels from 0.87 to 2.04 eV above the valence-band top, in a gap of 2.09 eV.", "The aim was to relax it in r²SCAN in supercells of 64 and 216 sites, and in HSE06 and PBEsol in 64, in a uniform background charge, and to take its force constants from moving the nearby atoms by ±0.02 Å, for its scattering of phonons. The runs have a cutoff of 420 eV and one k-point, away from Γ, but for r²SCAN's relaxation in the small supercell, which has 4 symmetric ones."], "sites_in_the_supercells": {"small": 64, "large": 216}}, "no_result": "Its force constants in r²SCAN, in the small supercell, leave one distortion unstable, but relaxing along that gained under 1 meV. So either its well is too flat for these force constants to resolve, or the single k-point has softened it, and no harmonic scattering rates can be given.", "structure": {"host": {"cell_in_Å": {"r²SCAN": {"a": 5.677}, "HSE06": {"a": 5.676}, "PBEsol": {"a": 5.682}}, "sites_in_r²SCAN": [["Al", "4a", 0.0, 0.0, 0.0], ["As", "4c", 0.25, 0.25, 0.25]], "starting_structure": "a measured one from the Crystallography Open Database"}}, "notes": ["VASP prints its BRMIX warning once in a charged cell's first, rough run, since that starts from neutral atoms' density. That one is harmless."], "run_times": ["r²SCAN relaxation in VASP, 4 runs (64 atoms): 579 to 3,517 s each on 32 vCPUs (AMD EPYC, Intel Xeon).", "r²SCAN relaxation in VASP, 2 runs (64 atoms): 825 to 894 s each on 16 vCPUs (AMD EPYC).", "r²SCAN force constants in VASP, 3 runs (64 atoms): 549 to 13,203 s each on 16 vCPUs (AMD EPYC, Intel Xeon).", "the change in the force constants, and the supercell's stability: 2 s on 4 vCPUs (AMD EPYC)."]}